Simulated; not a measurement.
{"title": "A matched pair for the selective deposition of Mo: MoCl₅, with HBpin as the inhibitor, on Mo(110) and on Si₃N₄", "precursor": "MoCl₅ [molybdenum pentachloride]", "inhibitor": "HBpin [pinacolborane]", "series": ["Selective deposition: MoCl₅ [molybdenum pentachloride], after each inhibitor, on two surfaces. The first is bare Mo(110), and the second is amorphous Si₃N₄ with 4.3 NH₂ and 4.3 NH per nm²"], "method": "Plane-wave PAW DFT, on periodic slabs. Learned potentials quenched any glass and proposed the poses and paths, and r²SCAN+rVV10 refined the lowest, so it gives the structures, bond lengths and charges. The other functionals' energies are single points on those structures, with hybrids only where the slab has a gap. A lower pose or path may exist, and only a few sorts of first reaction were searched. On a layer those were up to three sorts at what is left of the surface, and one attack on the inhibitor.", "known_errors": "Such calculations failed our test of whether they predict a measured selectivity. A kinetic rule, which we fixed beforehand, turned their energies into a call of growth on one surface, on the other, or with no selectivity. It was right for 22 of 50 published cases (44%), where always saying “no selectivity” is right for 25. Of the 25 selective cases it got 6 and had 3 backwards, and it called 9 of the other 25 selective. Where all the functionals agreed it was right for 19 of 38. On 24 further cases it got 11, as does that same guess. This tests the slabs, the energies and that rule together, and says nothing of any one energy's accuracy. The simpler comparisons of rates that are given here weren't tested themselves, and neither they nor the methods' agreement should be read as a forecast of whether or where a film grows. Each surface is one small, ideal patch, which is taken to stay as it is. A rate is that of the most reactive site that was found, however scarce, so a face with few such sites can seem as reactive as one with many. Steps, grain boundaries, dirt, later reactions, the precursor's decomposition in the gas and the growth of nuclei are left out, so a ratio of first steps' rates isn't a film's selectivity. This method's transition states missed our check against measurements: r²SCAN+rVV10 put 18 of 19, mostly of small molecules on silicon and metals, lower against the gas than experiments do, and was off by 0.38 eV on average (76% of their mean size, or 3.7 decades in a rate at 250 °C), and rev-vdW-DF2 by 0.30 eV (59%). A second check judged r²SCAN+rVV10's mean errors by pass marks that we fixed beforehand. Its measurements are mostly of small molecules, and its desorptions mostly of weakly bound ones, near 200 K. The 55 free-energy barriers to desorption from metals were 22% off, mostly too high, which passes, but is no better than guessing one value for all (rev-vdW-DF2 was 30% off, mostly too low, and misses). Without Au and Ag r²SCAN+rVV10's error is 32%, which would miss. The 31 on bare oxides and graphite were 18% off, which passes (rev-vdW-DF2 was 29% off, and misses). The 20 prefactors of desorption were 1.5 decades off, mostly too high, which only just passes, but is no better than guessing one value for all. The 16 free-energy barriers to a first reaction on metals were 26% off, mostly too low, which misses (rev-vdW-DF2 was 26% off, mostly too low, and misses). The 14 free-energy barriers to a layer's decomposition on metals were 51% off, mostly too high, which misses, and is no better than guessing one value for all (rev-vdW-DF2 was 50% off, and misses). The worst was four times too high, in a perfect layer that left its fragments no free site, and 3 more layers gave no value. The 10 chances that a precursor reacts at a collision were 4.2 decades off, too high in 8, which misses, and is no better than guessing one value for all (rev-vdW-DF2 was 4.0 decades off, too high in 8, and misses). About half of those references are our estimates from the dose that saturates a face, whereas the calculation is for its best site. The 12 chances that H₂ or CH₄ reacts at a collision with a metal were 1.6 decades off, too high in 12, which passes (rev-vdW-DF2 was 1.0 decades off, too high in 10, and passes). The 43 full layers' densities were 27% off, which misses. On metals the outcome was right for 42 of 43 molecules that react on heating, and 18 of 27 that leave whole, which misses. Another 5 of its slowest cases hadn't ended. No rate was checked for a precursor of Mo, Ru or Hf, on a native oxide, or for any precursor on a layer. The Si₃N₄ slab isn't in its lowest form. The values here count from the slab as it was prepared, unless they say otherwise.", "definitions": "Energies are electronic ones, in eV, with no zero-point term. A binding energy, a top and a reaction energy count from the surface and the molecule apart, and are negative where they lie lower. A reaction's top is its highest saddle, or what stands in for one, and its products may lie higher still. Its barrier is that top above the whole molecule's bound state, as it's given. No barrier was searched between that state and the gas or a path's start, so the desorption barrier is taken as the binding's size. A reaction's values are those of the site where its path was followed, and its product may lie lower at another. A table of the fastest reaction's rates takes each method's own fastest at each temperature. But on a layer each reaction's way in from the gas was followed too, and gives the top where it's the harder step. A star marks what is bound to the surface, and ·H a molecule or ligand that has taken up a hydrogen.", "rates": {"about": "Rates are by transition-state theory, from each named method's energies on r²SCAN+rVV10's structures, with a value for each temperature. The spread is the range of the methods' logarithms. rev-vdW-DF2 and optB88-vdW are close kin, so their agreement shows little. Gases are ideal, with their translation, rigid rotation, symmetry number and spin. Calculated vibrations are r²SCAN+rVV10's harmonic ones, of the whole molecule and of the surface's light atoms that it engages. A small imaginary one counts as real, and any under 50 cm⁻¹ is raised to that. Vibrations from the clean face are r²SCAN+rVV10's harmonic ones for the same sort of state without the inhibitor, so they leave out any entropy that crowding takes. Estimated vibrations come from a rule of ours, which turns a gas's rigid motions into soft vibrations and is fitted to calculated ones, so their prefactors are only typical ones. On 919 calculated states, most of them outside that fit, it misses the free energy's thermal part by 12% on average (about 13-fold in a rate at 280 °C), and by far more with bulky ligands, so it's shifted to match a like calculated state where there is one. Every site is taken to cover 0.2 nm², to match the calculated one, to ignore its neighbours and to trap each molecule that strikes it while it's empty. Desorption follows from that by detailed balance. “At once” marks a constant over kT/h, about 10¹³ s⁻¹, where this theory fails and no spread is given. A reaction's rate is how fast an unreacted site is converted for good, if that were its only reaction. A product can fall back until its by-product leaves, or until a further step uses it up, which is assumed to take a second. Only the time that a site spends unreacted is counted, so a rate can exceed that step's. A reaction with no barrier, whose product lies below the bound molecule, is taken straight from the gas, with no wait as that molecule, so its rate is an upper limit. An H atom that splits off an arriving molecule on a metal is assumed not to return. The rate includes the wait for a molecule, so it can't exceed the collisions, and methods that all reach that limit may still differ on the barrier. Tunnelling, other conformers and a weakly bound molecule's free gliding are left out, so the spread isn't the whole error. These are single steps on an ideal face, and not rates of growth.", "celsius": [250, 400, 550], "pressures_Pa": {"inhibitor": 100}}, "surfaces": {"Mo(110)": {"is": "bare Mo(110)", "work_function_eV": {"r²SCAN+rVV10": 4.74}}, "Si₃N₄": {"is": "amorphous Si₃N₄ with 4.3 NH₂ and 4.3 NH per nm²", "note": "This is one patch of 1.2 nm² of one glass, whose sites differ from each other and from other patches'. Its top has tetrahedra that share an edge, which may be unusually reactive.", "slab's_band_edges_from_the_vacuum_eV": {"r²SCAN+rVV10": {"highest_filled": -4.53, "lowest_empty": -0.76}, "HSE06-D3(BJ)": {"highest_filled": -5.15, "lowest_empty": -0.75}}}}, "precursor_on_the_clean_surfaces": {"Mo(110)": {"cell": "1.12 nm², 64 atoms before the gas, 3×3 k-points and 510 eV", "doubts": ["Some of these results are doubtful; see the notes after them."], "whole_molecule": {"held_by": "4 bonds between its Mo and the face's Mo and 8 bonds between its Cl and the face's Mo", "shortest_distances_Å": {"its Mo to the face's Mo": 2.58, "its Cl to the face's Mo": 2.41}, "its_most_stretched_bond": "Mo–Cl, by 16%", "bader_charge_of_the_bound_molecule_e": -1.8, "binding_energy_eV": {"r²SCAN+rVV10": -6.78, "rev-vdW-DF2": -6.31, "optB88-vdW": -6.23, "spread": "0.55 eV (8%)"}, "vibrations": "calculated", "desorption": {"log10_prefactor_per_second_at_400_C": 17.4, "log10_rate_constant_per_second": {"r²SCAN+rVV10": [-46.6, -32.3, -23.3], "rev-vdW-DF2": [-42.0, -28.8, -20.4], "optB88-vdW": [-41.3, -28.2, -19.9], "spread": [5.3, 4.1, 3.4]}}}, "fastest_reaction_by_r²SCAN+rVV10_at_400_C": {"equation": "MoCl₅ → MoCl₄* + Cl*", "doubts": ["Some of these results are doubtful; see the notes after them."], "sort": "scission of its Mo–Cl bond", "bader_charge_of_the_gas's_atoms_at_its_end_e": -2.19, "reaction_energy_eV": {"r²SCAN+rVV10": -7.56, "rev-vdW-DF2": -6.98, "optB88-vdW": -6.85, "spread": "0.71 eV (9%)"}, "vibrations": "calculated", "notes_on_the_results": {"doubts": ["No barrier was found on the path to its product, so its rate is an upper limit."]}}, "notes_on_the_results": {"doubts": ["The search for poses also met a reacted state (MoCl₅ → MoCl₃* + Cl* + Cl*) at about -7.7 eV in r²SCAN+rVV10, below the bound molecule and every product on the surface that is given. No path to it is given, so the molecule may be held more firmly than these values and rates suggest."]}}, "Si₃N₄": {"cell": "1.16 nm², 105 atoms before the gas, 1×1 k-points and 510 eV", "doubts": ["Some of these results are doubtful; see the notes after them."], "whole_molecule": {"held_by": "1 bond between its Mo and the face's N and 2 hydrogen bonds between its Cl and the face's H", "shortest_distances_Å": {"its Mo to the face's N": 1.88, "its Cl to the face's H": 2.08}, "its_most_stretched_bond": "Mo–Cl, by 10%", "bader_charge_of_the_bound_molecule_e": -0.68, "binding_energy_eV": {"r²SCAN+rVV10": -2.49, "rev-vdW-DF2": -2.27, "optB88-vdW": -2.47, "HSE06-D3(BJ)": -2.83, "spread": "0.56 eV (22%)"}, "vibrations": "calculated", "desorption": {"log10_prefactor_per_second_at_400_C": 18.3, "log10_rate_constant_per_second": {"r²SCAN+rVV10": [-4.3, 0.8, 3.9], "rev-vdW-DF2": [-2.2, 2.4, 5.2], "optB88-vdW": [-4.1, 0.9, 4.1], "HSE06-D3(BJ)": [-7.5, -1.8, 1.9], "spread": [5.3, 4.2, 3.3]}}}, "fastest_reaction_by_r²SCAN+rVV10_at_400_C": {"equation": "N–H* + MoCl₅ → N–MoCl₄* + HCl", "sort": "exchange of its Cl with the face's N–H", "lengths_at_its_top_Å": {"N–H, parting": 3.25, "Mo–Cl, parting": 3.53, "Mo–N, forming": 1.92}, "vibrations": "calculated", "log10_prefactor_per_second_at_400_C": 12.4, "notes_on_the_results": {"doubts": ["At its path's end the HCl has given its proton to another atom, so its desorption energy includes its forming again."]}}, "other_reactions": [{"equation": "MoCl₅ → MoCl₅*, with new covalent bonds", "r²SCAN+rVV10": {"reaction_energy_eV": -1.59}, "notes_on_the_results": {"doubts": ["At 400 °C its product mostly falls back."]}}], "notes_on_the_results": {"doubts": ["One of the face's protons moved to, or well towards, another atom under the bound molecule. The binding includes that, and no barrier to it was searched for."]}}}, "inhibitor_on_the_clean_surfaces": {"Mo(110)": {"cell": "1.12 nm², 64 atoms before the gas, 3×3 k-points and 540 eV", "whole_molecule": {"held_by": "2 bonds between its B and the face's Mo, 1 bond between its H and the face's Mo and 2 bonds between its O and the face's Mo", "shortest_distances_Å": {"its B to the face's Mo": 2.29, "its H to the face's Mo": 1.82, "its O to the face's Mo": 2.27}, "its_most_stretched_bond": "B–H, by 16%", "bader_charge_of_the_bound_molecule_e": -0.71, "binding_energy_eV": {"r²SCAN+rVV10": -2.12, "rev-vdW-DF2": -1.8, "optB88-vdW": -1.79, "spread": "0.33 eV (16%)"}, "vibrations": "calculated", "desorption": {"log10_prefactor_per_second_at_400_C": 17.2, "log10_rate_constant_per_second": {"r²SCAN+rVV10": [-2.8, 1.7, 4.5], "rev-vdW-DF2": [0.2, 4.0, 6.4], "optB88-vdW": [0.3, 4.1, 6.5], "spread": [3.1, 2.4, 2.0]}}}, "fastest_reaction_by_r²SCAN+rVV10_at_400_C": {"equation": "HBpin → B(pin)* + H*", "doubts": ["Some of these results are doubtful; see the notes after them."], "sort": "scission of its B–H bond", "lengths_at_its_top_Å": {"B–H, parting": 1.71}, "bader_charge_of_the_gas's_atoms_at_its_end_e": -1.07, "reaction_energy_eV": {"r²SCAN+rVV10": -2.34, "rev-vdW-DF2": -2.0, "optB88-vdW": -1.98, "spread": "0.36 eV (15%)"}, "vibrations": "calculated", "log10_prefactor_per_second_at_400_C": 13.4, "notes_on_the_results": {"doubts": ["By r²SCAN+rVV10 at 400 °C its H could return within a second, so its rate holds only if that H is carried off."]}}, "other_reactions": [{"equation": "HBpin → C₆H₁₂BO₂* + H*, by C–H scission", "doubts": ["Some of these results are doubtful; see the notes after them."], "r²SCAN+rVV10": {"reaction_energy_eV": -2.65}, "notes_on_the_results": {"doubts": ["Its reaction energy is that of a lower form of the product, to which no way was calculated."]}}]}, "Si₃N₄": {"cell": "1.16 nm², 105 atoms before the gas, 1×1 k-points and 540 eV", "whole_molecule": {"held_by": "1 bond between its B and the face's N and 1 hydrogen bond between its O and the face's H", "shortest_distances_Å": {"its B to the face's N": 1.66, "its O to the face's H": 2.18}, "its_most_stretched_bond": "B–O, by 7%", "bader_charge_of_the_bound_molecule_e": -0.07, "binding_energy_eV": {"r²SCAN+rVV10": -0.94, "rev-vdW-DF2": -0.85, "optB88-vdW": -1.0, "HSE06-D3(BJ)": -1.01, "ωB97M-V": -0.99, "spread": "0.16 eV (17%)"}, "vibrations": "calculated", "desorption": {"log10_prefactor_per_second_at_400_C": 18.1, "log10_rate_constant_per_second": {"r²SCAN+rVV10": [10.3, 12.1, 13.2], "rev-vdW-DF2": [11.2, 12.8, "at once"], "optB88-vdW": [9.8, 11.6, 12.8], "HSE06-D3(BJ)": [9.6, 11.5, 12.7], "ωB97M-V": [9.9, 11.7, 12.9], "spread": [1.3, null]}}}, "fastest_reaction_by_r²SCAN+rVV10_at_400_C": {"equation": "N–H* + HBpin → N–B(pin)* + H₂", "sort": "exchange of its H with the face's N–H", "lengths_at_its_top_Å": {"N–H, parting": 1.33, "B–H, parting": 1.41, "H–H, forming": 0.96}, "reaction_energy_with_the_by_product_in_the_gas_eV": {"r²SCAN+rVV10": -1.13, "rev-vdW-DF2": -1.05, "optB88-vdW": -1.24, "HSE06-D3(BJ)": -1.15, "ωB97M-V": -1.16, "spread": "0.19 eV (17%)"}, "the_same_with_the_product_settled_to_a_lower_form_which_the_rates_do_not_use_eV": {"r²SCAN+rVV10": -1.23, "rev-vdW-DF2": -1.16, "optB88-vdW": -1.33, "HSE06-D3(BJ)": -1.24, "ωB97M-V": -1.26, "spread": "0.17 eV (14%)"}, "desorption_barrier_of_the_by_product_eV": {"r²SCAN+rVV10": 0.06, "rev-vdW-DF2": 0.07, "optB88-vdW": 0.09, "HSE06-D3(BJ)": 0.08, "ωB97M-V": 0.07, "spread": "0.03 eV"}, "vibrations": "calculated", "log10_prefactor_per_second_at_400_C": 12.4}}}, "inhibitor_layers": {"Mo(110)": {"form": "a layer of BC₆H₁₂O₂ from HBpin, held by B–Mo and O–Mo bonds (HBpin → BC₆H₁₂O₂* + ½ H₂)", "molecules_in_the_cell": 4, "molecules_per_nm2": 2.6, "height_Å": 6.0, "bonds_to_the_face": {"B–Mo": {"for_each_molecule": 2.0, "mean_Å": 2.46}, "O–Mo": {"for_each_molecule": 2.0, "mean_Å": 2.34}}, "share_of_the_face_hidden_from_above": 0.93, "widest_opening_from_above_Å": 1.2, "widest_opening_with_one_missing_Å": 5.3, "energy_of_adding_the_first_eV": {"r²SCAN+rVV10": -1.54, "rev-vdW-DF2": -1.33, "optB88-vdW": -1.34, "spread": "0.21 eV (14%)"}}, "Si₃N₄": {"form": "a layer of BC₆H₁₂O₂ from HBpin, held by B–N bonds, in place of some of the face's H (HBpin + H* → BC₆H₁₂O₂* + H₂)", "molecules_in_the_cell": 2, "molecules_per_nm2": 1.7, "height_Å": 5.5, "bonds_to_the_face": {"B–N": {"for_each_molecule": 1.0, "mean_Å": 1.41}}, "hydrogen_bonds": {"the face's N–H to its O": {"for_each_molecule": 0.5, "mean_Å": 2.26}}, "share_of_the_face_hidden_from_above": 0.62, "widest_opening_from_above_Å": 3.8, "widest_opening_with_one_missing_Å": 7.8, "face's_protons_left_in_the_cell": {"N–H": 13}, "energy_of_adding_the_first_eV": {"r²SCAN+rVV10": -1.25, "rev-vdW-DF2": -1.21, "optB88-vdW": -1.36, "HSE06-D3(BJ)": -1.27, "ωB97M-V": -1.27, "spread": "0.15 eV (12%)"}}}, "precursor_on_a_full_layer": {"Mo(110)": {"cell": "1.54 nm², with 172 atoms in the slab and its layer, 2×2 k-points and a cutoff of 540 eV", "doubts": ["Some of these results are doubtful; see the notes after them."], "whole_molecule": {"held_by": "the charge that it has traded with the surface, with no bond or hydrogen bond, going by distances", "shortest_distances_Å": {"its Cl to an inhibitor's H": 2.69}, "height_of_its_Mo_above_the_undisturbed_layer's_highest_heavy_atom_Å": 2.0, "bader_charge_of_the_bound_molecule_e": -0.89, "binding_energy_eV": {"r²SCAN+rVV10": -2.3, "rev-vdW-DF2": -1.84, "optB88-vdW": -2.12, "spread": "0.46 eV (20%)"}, "vibrations": "estimated", "desorption": {"log10_prefactor_per_second_at_400_C": 16.8, "log10_rate_constant_per_second": {"r²SCAN+rVV10": [-3.9, 0.7, 3.7], "rev-vdW-DF2": [0.5, 4.2, 6.4], "optB88-vdW": [-2.3, 2.0, 4.7], "spread": [4.4, 3.5, 2.7]}}}, "other_reactions": [{"doubts": ["Some of these results are doubtful; see the notes after them."], "r²SCAN+rVV10": {"reaction_energy_eV": -4.45}, "notes_on_the_results": {"doubts": ["Its top is a constrained structure, and no saddle.", "Its top is a structure with the whole precursor held where its way in between the inhibitors was hardest in the learned potential. That top, and so the barrier, are those of getting in between the inhibitors, and not of the change in bonds.", "Other bonds changed too, or an inhibitor was pushed up, and the energies include that."]}}], "notes_on_the_results": {"doubts": ["The bound precursor is partly or wholly an ion, with no bond to the face or the layer. Such ions repel, so this binding holds only for about one to a cell, and doesn't show that they would fill the sites. No hybrid checked that transfer of charge, which semilocal functionals tend to overstate."]}}, "Si₃N₄": {"cell": "1.16 nm², with 145 atoms in the slab and its layer, 1×1 k-points and a cutoff of 540 eV", "not_searched": ["The clean face's reaction MoCl₅ → MoCl₅*, with new covalent bonds wasn't searched here."], "whole_molecule": {"held_by": "no bond or hydrogen bond, going by distances", "shortest_distances_Å": {"its Cl to an inhibitor's H": 2.52}, "height_of_its_Mo_above_the_undisturbed_layer's_highest_heavy_atom_Å": -0.5, "bader_charge_of_the_bound_molecule_e": -0.38, "binding_energy_eV": {"r²SCAN+rVV10": -0.92, "rev-vdW-DF2": -0.77, "optB88-vdW": -1.1, "HSE06-D3(BJ)": -0.78, "spread": "0.33 eV (36%)"}, "vibrations": "estimated", "desorption": {"log10_prefactor_per_second_at_400_C": 16.5, "log10_rate_constant_per_second": {"r²SCAN+rVV10": [9.0, 10.7, 11.8], "rev-vdW-DF2": [10.5, 11.9, 12.7], "optB88-vdW": [7.3, 9.4, 10.7], "HSE06-D3(BJ)": [10.4, 11.8, 12.6], "spread": [2.5, 2.0]}}}, "fastest_reaction_by_r²SCAN+rVV10_at_400_C": {"equation": "N–H* + MoCl₅ → N–MoCl₄* + HCl", "doubts": ["Some of these results are doubtful; see the notes after them."], "sort": "exchange of its Cl with the face's N–H", "lengths_at_its_top_Å": {"N–H, parting": 1.46, "Mo–Cl, parting": 3.76, "Mo–N, forming": 2.1}, "desorption_barrier_of_the_by_product_eV": {"r²SCAN+rVV10": 0.66, "rev-vdW-DF2": 0.52, "optB88-vdW": 0.59, "HSE06-D3(BJ)": 0.63, "spread": "0.14 eV (21%)"}, "vibrations": "calculated and from the clean face and estimated", "log10_prefactor_per_second_at_400_C": 11.6, "notes_on_the_results": {"doubts": ["Other bonds changed too, or an inhibitor was pushed up, and the energies include that."]}}, "other_reactions": [{"equation": "N–[C₆H₁₂BO₂]* + MoCl₅ → N–MoCl₄* + [C₆H₁₂BO₂]Cl, where the inhibitor's group is in square brackets"}]}}, "precursor_on_a_layer_with_one_molecule_missing": {"Mo(110)": {"cell": "1.54 nm², with 151 atoms in the slab and its layer, 2×2 k-points and a cutoff of 540 eV", "not_searched": ["No further reaction was searched, since in the learned potential the precursor reacts freely with the face itself."], "whole_molecule": {"held_by": "bonding of its Mo to the face's Mo and bonding of its Cl to the face's Mo", "shortest_distances_Å": {"its Mo to the face's Mo": 2.7}, "bader_charge_of_the_bound_molecule_e": -2.05, "binding_energy_eV": {"r²SCAN+rVV10": -7.4, "rev-vdW-DF2": -6.84, "optB88-vdW": -6.88, "spread": "0.56 eV (8%)"}, "vibrations": "estimated", "desorption": {"log10_prefactor_per_second_at_400_C": 18.1, "log10_rate_constant_per_second": {"r²SCAN+rVV10": [-51.9, -36.3, -26.4], "rev-vdW-DF2": [-46.6, -32.1, -23.0], "optB88-vdW": [-46.9, -32.4, -23.3], "spread": [5.3, 4.2, 3.4]}}}, "fastest_reaction_by_r²SCAN+rVV10_at_400_C": {"equation": "MoCl₅ → MoCl₄* + Cl*, where the product has changes beyond this equation (1 more Cl parted from the Mo)", "doubts": ["Some of these results are doubtful; see the notes after them."], "sort": "scission of its Mo–Cl bond", "reaction_energy_eV": {"r²SCAN+rVV10": -7.91, "rev-vdW-DF2": -7.34, "optB88-vdW": -7.29, "spread": "0.62 eV (8%)"}, "vibrations": "from the clean face and estimated", "notes_on_the_results": {"doubts": ["No barrier was found on the path to its product, so its rate is an upper limit.", "That nothing hinders its way from the gas is the learned potential's finding alone.", "Other bonds changed too, or an inhibitor was pushed up, and the energies include that."]}}, "other_reactions": [{"equation": "MoCl₅ → its products* (Mo–Cl parted)", "doubts": ["Some of these results are doubtful; see the notes after them."], "r²SCAN+rVV10": {"reaction_energy_eV": -7.23}, "notes_on_the_results": {"doubts": ["No barrier was found.", "At 400 °C its product mostly falls back.", "That nothing hinders its way from the gas is the learned potential's finding alone."]}}]}, "Si₃N₄": {"cell": "1.16 nm², with 125 atoms in the slab and its layer, 1×1 k-points and a cutoff of 540 eV", "not_searched": ["The clean face's reaction MoCl₅ → MoCl₅*, with new covalent bonds wasn't searched here."], "whole_molecule": {"held_by": "bonding of its Mo to the face's N and hydrogen bonding of its Cl to the face's H", "shortest_distances_Å": {"its Cl to the face's H": 2.38, "its Mo to the face's N": 2.34}, "height_of_its_Mo_above_the_undisturbed_layer's_highest_heavy_atom_Å": -2.1, "bader_charge_of_the_bound_molecule_e": -0.43, "binding_energy_eV": {"r²SCAN+rVV10": -1.63, "rev-vdW-DF2": -1.46, "optB88-vdW": -1.76, "HSE06-D3(BJ)": -1.67, "spread": "0.30 eV (18%)"}, "vibrations": "estimated", "desorption": {"log10_prefactor_per_second_at_400_C": 19.7, "log10_rate_constant_per_second": {"r²SCAN+rVV10": [4.6, 8.0, 10.1], "rev-vdW-DF2": [6.3, 9.3, 11.2], "optB88-vdW": [3.4, 7.1, 9.4], "HSE06-D3(BJ)": [4.3, 7.7, 9.9], "spread": [2.9, 2.2, 1.8]}}}, "fastest_reaction_by_r²SCAN+rVV10_at_400_C": {"equation": "N–H* + MoCl₅ → N–MoCl₄* + HCl", "sort": "exchange of its Cl with the face's N–H", "lengths_at_its_top_Å": {"N–H, parting": 1.04, "Mo–Cl, parting": 3.18, "Mo–N, forming": 2.22}, "reaction_energy_with_the_by_product_in_the_gas_eV": {"r²SCAN+rVV10": -0.83, "rev-vdW-DF2": -0.69, "optB88-vdW": -0.89, "HSE06-D3(BJ)": -1.15, "spread": "0.46 eV (55%)"}, "desorption_barrier_of_the_by_product_eV": {"r²SCAN+rVV10": 0.4, "rev-vdW-DF2": 0.34, "optB88-vdW": 0.39}, "vibrations": "calculated and from the clean face and estimated", "log10_prefactor_per_second_at_400_C": 13.2}, "other_reactions": [{"equation": "N–[C₆H₁₂BO₂]* + MoCl₅ → N–MoCl₄* + [C₆H₁₂BO₂]Cl, where the inhibitor's group is in square brackets", "r²SCAN+rVV10": {"reaction_energy_with_the_by_product_in_the_gas_eV": -0.72}}]}}, "comparison": {"about": "These are calculated steps on ideal slabs, and no forecast of whether or where a film grows, even where the methods agree. A rule that we built on such steps called 22 of 50 published cases of selective deposition rightly (44%), where always saying “no selectivity” gets 25. What follows comes from the same states as the rates above. The precursor's uptake is how often an empty site gains it for at least a second. Where the bound molecule stays that long, every collision is assumed to count, less any that a calculated saddle before that state turns back. Otherwise it's the collisions times the chance of its likeliest reaction that leaves its central atom there. It has a range where a product can fall back or carry that atom off, or where the whole molecule, if it ignored its neighbours, would fill most sites but leaves within a second, as the further step that uses that state up takes a second or no time. Where r²SCAN+rVV10 has a by-product leave within that second, its calculated exit is the further step, and gives no range. By our own criterion the inhibitor stays where a lone molecule takes the layer's form within 100 s at 100 Pa, and then can't return to the gas within a second. A form that loses an H to a metal, or an acidic one to a bare metallic nitride's N or a metal's adsorbed O (whose hop to the metal is assumed), stays instead unless it's over 0.2 eV uphill in free energy, with that H adsorbed or gone as H₂ at 0.1 Pa, and always where we lack the H's energy. The layer is then taken to be complete, unless heat removes one of its molecules, or takes one over the top of a scission on a metal (other than a β hydrogen's), within a second, which may only thin it, and the precursor then has no rate. Nor has it where a form that wouldn't last crosses such a top, or loses one of two fragments other than H, sooner than it returns to the gas. Otherwise, where no form stays the surface is taken to be clean, though a few molecules may still break there, and where only another form does, whose layer wasn't calculated, the precursor has no rate. A layer is full by our own cut-off on what a further molecule gains, and a missing molecule's site is as it was before the inhibitor came. Further bonds, cross-links and reactions of a molecule's leftover ligands are left out, and only a few sorts of loss were searched. A form that has given off a by-product is assumed not to return, though on a hydroxylated oxide it might, by taking a neighbouring OH's proton.", "the_inhibitor's_fate": {"Mo(110)": {"note": "These leave out its decomposition, which has no calculated rate.", "r²SCAN+rVV10": ["stays unless it decomposes", "stays unless it decomposes", "stays unless it decomposes"], "rev-vdW-DF2": ["stays unless it decomposes", "stays unless it decomposes", "stays unless it decomposes"], "optB88-vdW": ["stays unless it decomposes", "stays unless it decomposes", "stays unless it decomposes"]}, "Si₃N₄": {"note": "These leave out its decomposition, which has no calculated rate.", "r²SCAN+rVV10": ["stays", "stays", "stays"], "rev-vdW-DF2": ["stays", "stays", "stays"], "optB88-vdW": ["stays", "stays", "stays"], "HSE06-D3(BJ)": ["stays", "stays", "stays"], "ωB97M-V": ["reacts too slowly to stay", "reacts too slowly to stay", "reacts too slowly to stay"]}}, "log10_of_the_precursor's_uptake_on_Mo(110)_over_that_on_Si₃N₄": {"without the inhibitor": {"r²SCAN+rVV10": [0.0, 0.1, 0.5], "rev-vdW-DF2": [0.0, 0.5, "0.4 to 1.4"], "optB88-vdW": [0.0, 0.0]}}, "at_400_C": {"the inhibitor": "By r²SCAN+rVV10, on Mo(110) the inhibitor stays unless it decomposes, and on Si₃N₄ it stays. On Mo(110) no rate is given for the layer's loss by heat or H₂. On Si₃N₄ one more molecule would still lower the free energy, by about 0.8 eV, so a real layer may be denser, and may block better. On Si₃N₄ no rate is given for the layer's loss by heat or H₂. By ωB97M-V, on Si₃N₄ it reacts too slowly to stay. The film's own surface is like Mo(110), so in this model further doses of the inhibitor would fare on the film as they do there.", "without the inhibitor": "By r²SCAN+rVV10, on Mo(110) the precursor binds by 6.8 eV and stays, and is assumed to be taken up at every collision, which is an upper limit, as any barrier on its way in is left out. On Si₃N₄ the precursor is taken up by reacting (N–H* + MoCl₅ → N–MoCl₄* + HCl), at about 10^4 s⁻¹. On Si₃N₄ that uptake is an empty site's, but most sites hold the whole molecule, and so react at about 10^2 s⁻¹. Its calculated uptake is within tenfold on the two by all 3 methods. It's over 1 s⁻¹ on both by all 3 methods."}}, "run_times": {"about": "Measured hours of all the calculations that this pair draws on, most of which other records share. A card is a GPU.", "programs": ["dft", "dft", "PET-MAD-S 1.6.0", "simple-dftd3 1.7"], "r²SCAN+rVV10": {"core_hours": 1024.0}, "rev-vdW-DF2": {"core_hours": 136.56}, "optB88-vdW": {"core_hours": 130.28}, "HSE06-D3(BJ)": {"core_hours": 60.14, "card_hours": 0.09}, "ωB97M-V": {"core_hours": 37.31, "card_hours": 0.03}, "searches, and other runs": {"core_hours": 329.85, "card_hours": 0.17}}}